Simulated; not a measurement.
{"formula": "Y6AgAl2", "space_group": "Immm", "property": "plasma frequency and Fermi velocity", "method": {"name": "r²SCAN", "program": "The DFT code and BoltzTraP2 26.3.1", "known_error": "In our tests on 28 metals, its plasma frequencies missed the measured ones by 13% in the median and were mostly too high, most of all in the magnets Fe and FeSn, at 1.7 and 2.6 times the measured."}, "notes": ["BoltzTraP2 interpolated the bands from 1245 irreducible k-points. The sums over the Fermi surface are at 300 K, without spin–orbit coupling. The plasma frequency is Drude's, unscreened. All electrons are taken to have one mean free path λ, which isn't calculated. Correlations that make electrons heavier are left out.", "These are the figures of the magnetic order that is given, and can change much with that order."], "caution": "The crystal's structure or ground state is in some doubt; see the notes after the results.", "structure": {"cell": {"a": 9.688, "b": 9.941, "c": 10.425}, "sites": [["Y", "8l", 0, 0.2932, 0.3244], ["Y", "8m", 0.1946, 0, 0.2527], ["Y", "8n", 0.1772, 0.268, 0], ["Ag", "2a", 0, 0, 0], ["Ag", "2c", 0.5, 0.5, 0], ["Al", "4e", 0.3587, 0, 0], ["Al", "4j", 0.5, 0, 0.3774]], "relaxed_in": "r²SCAN", "starting_structure": "a calculated one from the Alexandria database"}, "values": {"plasma_frequency_eV": 1.36, "rms_fermi_velocity_1e5_m_per_s": 1.85, "resistivity_times_mean_free_path_1e-16_ohm_m2": 54.1, "lowest_plasma_frequency_eV": 1.08, "highest_plasma_frequency_eV": 1.59, "resistivity_times_mean_free_path_along_best_axis_1e-16_ohm_m2": 40.4, "resistivity_times_mean_free_path_along_worst_axis_1e-16_ohm_m2": 74.2, "spin_polarisation_of_current_percent": 17}, "ground_state": {"method": "r²SCAN", "program": "dft", "energy_above_hull_meV_per_atom": 41, "magnetic_order": "ferromagnetic", "kind_of_order_is_decided_in_this_method": false}, "notes_on_the_results": {"notes": ["The plasma frequency is 1.59 eV along c, 1.38 along a and 1.08 along b, with a root mean square of 1.36.", "The resistivity times λ is 40.4 × 10⁻¹⁶ Ω m² along c, 58.2 along a and 74.2 along b, with a harmonic mean of 54.1.", "The mean plasma frequency is 1.04 eV for the majority spin and 0.88 eV for the minority spin, which add in squares. In these sums the two spins have 0.33 and 0.25 states per eV and atom, with root-mean-square velocities of 1.87 and 1.82 × 10⁵ m/s. With one relaxation time, the current's spin polarisation is 17%, in favour of the majority spin.", "The remaining notes are on the crystal's structure and ground state.", "The magnetic order is undecided, since the lowest states are too close to rank with confidence. DFT often gives a metal weak moments that the real one lacks, so this one's may not be real."]}, "run_times": {"this_property": ["r²SCAN single point with band energies, 10 runs (18 atoms, 192 k-points, spin-polarised): from 46 s (bands at 38 k-points) to 5.9 min (bands at 320 k-points) on 16 vCPUs, summing to 26 min.", "BoltzTraP2, band interpolation and Boltzmann transport, 5 runs (18 atoms, 24 bands): from 4 s (38 irreducible k-points) to 22 s (1,245 irreducible k-points) on 4 vCPUs, summing to 42 s.", "Together these used 7.0 vCPU-hours."]}}